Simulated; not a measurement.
{"formula": "Hf4GaSnN2", "space_group": "P-6m2", "property": "relaxed structure and formation energy", "method": {"name": "r²SCAN", "program": "dft", "known_error": "On compounds other than oxides and halides in our tests, it missed measured formation enthalpies by 0.06 eV per atom and volumes by 1.6% on average. Its competing phases and elements may have used any of our builds. Put on one zero, their energies agreed within 0.13 meV per atom in nine of ten, but about one magnetic run in fifty ended in another state."}, "notes": ["A learned potential took the relaxation's first steps, and DFT finished it. No distortion of lower symmetry was looked for, except any that an order of spins or orbitals brings, so the crystal may be unstable against one.", "The values with spin–orbit coupling rest on a further run, with no atom moved. All the others leave it out.", "The hull is built from a list of measured and predicted phases of these elements, in the same method. Most of those were relaxed by a learned potential and then loosely by DFT, which in a few left the potential's cell as it was.", "In our tests the cohesive energies of 22 transition metals missed by 0.4 eV per atom on average, and a compound carries its elements' errors in proportion.", "The states at the Fermi level are averaged over about 0.1 eV.", "A label such as Hf1 counts that element's sites, in the structure's order.", "Our list of phases has no other structure of this formula, so none was compared."], "values": {"formation_energy_eV_per_atom": -1.147, "energy_above_hull_meV_per_atom": 77, "cohesive_energy_eV_per_atom": 6.29, "band_gap_eV": 0.0, "states_at_fermi_level_per_eV_per_atom": 0.36, "unenhanced_sommerfeld_coefficient_mJ_per_K2_per_mol_of_atoms": 0.85, "density_g_per_cm3": 12.09, "volume_Å3_per_atom": 15.98, "magnetic_order": "none", "formation_energy_with_spin_orbit_eV_per_atom": -1.147, "band_gap_with_spin_orbit_eV": 0.0, "states_at_fermi_level_with_spin_orbit_per_eV_per_atom": 0.36, "dimensions_of_bonding": 3, "is_polar": false, "nearest_neighbours_Å": {"Hf–N": 2.24, "Hf–Ga": 2.87, "Hf–Sn": 3.03}, "neighbours": {"Hf1": "3 N at 2.26 Å, 3 Sn at 3.03 Å and 9 Hf (3 at 3.13 and 6 at 3.23 Å)", "Hf2": "3 N at 2.24 Å, 3 Ga at 2.87 Å and 9 Hf (3 at 3.13 and 6 at 3.23 Å)", "Ga": "6 Hf at 2.87 Å and 6 Ga at 3.23 Å [anticuboctahedron]", "Sn": "6 Hf at 3.03 Å and 6 Sn at 3.23 Å [anticuboctahedron]", "N": "6 Hf (3 at 2.24 and 3 at 2.26 Å) [NHf₆ octahedron]"}, "lowest_mixture_of_other_formulas": [{"formula": "HfN", "space_group": "P6_3/mmc", "share_of_atoms": 0.5, "formation_energy_eV_per_atom": -1.918, "structure_is_from": "OQMD"}, {"formula": "Hf5GaSn3", "space_group": "P6_3/mcm", "share_of_atoms": 0.346, "formation_energy_eV_per_atom": -0.531, "structure_is_from": "the Materials Project"}, {"formula": "Hf2Ga3", "space_group": "Fdd2", "share_of_atoms": 0.144, "formation_energy_eV_per_atom": -0.561, "structure_is_from": "the Materials Project"}, {"formula": "Sn", "share_of_atoms": 0.01}], "energy_above_that_mixture_meV_per_atom": 77}, "structure": {"cell": {"a": 3.227, "c": 14.17}, "sites": [["Hf", "2g", 0, 0, 0.3317], ["Hf", "2h", "1/3", "2/3", 0.1538], ["Ga", "1a", 0, 0, 0], ["Sn", "1d", "1/3", "2/3", 0.5], ["N", "2i", "2/3", "1/3", 0.241]], "relaxed_in": "r²SCAN", "before_relaxation": {"source": "a calculated one from the Open Quantum Materials Database", "space_group": "P-6m2", "cell": {"a": 3.227, "c": 14.264}, "sites": [["Hf", "2g", 0, 0, 0.3318], ["Hf", "2h", "1/3", "2/3", 0.1548], ["Ga", "1a", 0, 0, 0], ["Sn", "1d", "1/3", "2/3", 0.5], ["N", "2i", "2/3", "1/3", 0.2418]]}}, "notes_on_the_results": {"notes": ["Through its 3 N, each Hf shares edges with 3 Hf, and corners with 9 Hf (Hf–N–Hf 91 to 179°). That count leaves out Ga and Sn.", "The formation energy is relative to hcp Hf, α-Ga, grey Sn and N₂ molecules.", "The HfN in the mixture lies 39 meV per atom below a measured form, which is in space group Fm-3m (COD 1539063).", "No lower state came from starting with parallel spins."]}, "run_times": {"relaxation_and_ground_state": ["The learned potential PET-MAD, first guess at the structure, which DFT may not use (8 atoms): 12 s on 4 vCPUs (AMD EPYC).", "r²SCAN single point, 5 runs (8 atoms): from 8 s (363 k-points, light settings) to 21 s (900 k-points) on 4 vCPUs (AMD EPYC), summing to 76 s.", "r²SCAN relaxation (8 atoms, 432 k-points, 6 steps): 26 s on 4 vCPUs (AMD EPYC).", "r²SCAN single point with band energies (8 atoms, 432 k-points, bands at 150 k-points): 29 s on 4 vCPUs (AMD EPYC).", "r²SCAN single point with density of states (8 atoms, 162 k-points, 1,296-point k-mesh for the density of states): 20 s on 4 vCPUs (AMD EPYC).", "r²SCAN+SOC single point with density of states (8 atoms, 162 k-points, 1,296-point k-mesh for the density of states): 26 s on 16 vCPUs (AMD EPYC).", "Together these used 18 vCPU-minutes."]}}